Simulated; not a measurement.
{"formula": "Rb2TlPaI8", "space_group": "P-1", "property": "orbital make-up of the electronic states", "method": {"name": "r²SCAN+rVV10, with Löwdin's projections of the states", "program": "our DFT code", "known_error": "In our tests on 61 crystals, our DFT code and VASP agreed within 0.05 eV on a centre and 1 point on a share nine times in ten, but another choice of orbitals often changes a share by 10 to 60% of itself, and typically moves a centre by 0.1 eV, or by 0.3 for an early metal's d and 0.7 for a metal's p."}, "notes": ["Our DFT code projects the states on free atoms' orbitals, made orthogonal by Löwdin's method, and our own script averages over energy, so counts and shares are approximate.", "A shell's centre is the mean energy of the middle 80% of its filled states, over all its element's atoms, and its marks are the means around their 10% and 90% points. Its count includes its share of the bonds, so a formally empty shell has one too.", "Energies are from the valence-band top, and states are counted down to −12 eV, or −17 for Rb 4p, Tl 6s, Tl 6p, Pa 6d and I 5p. A shell may have gaps between its marks, so its centre is a mean and needn't be a level. Weight in a distant band can pull a mark far out, and the centre too.", "In reality the 5f states of Pa are much changed by spin–orbit coupling and by correlation, which are left out, so their figures are only a rough guide.", "The shares of the highest filled and the lowest empty state are means over any states that are degenerate with them. Those within 0.3 eV can differ, since a flatter band nearby can outweigh that state.", "The rest of the states lies in shells that aren't named, such as most elements' outer s, or in no orbital, as between the atoms. Most metals' empty p shells aren't projected on, so their neighbours' counts and shares take in part of that weight.", "The d shell of Pa is wide enough to take in part of the neighbours' states, so its weight in the filled states can be too high.", "These states are calculated without spin–orbit coupling, which would split I 5p, Rb 4p and Tl 6p.", "The remaining notes are on the crystal's structure and ground state.", "Few compounds of Pa have been made, so a missing competing phase is likelier than usual.", "Where empty 5f levels set the gap, that in r²SCAN+rVV10 can be far narrower than a hybrid functional's, and we haven't tested it against measurement.", "With spin–orbit coupling a gap in r²SCAN+rVV10 is usually too narrow, so it needn't be nearer the real one than the gap without."], "caution": "The crystal's structure or ground state is in some doubt; see the notes after the results.", "structure": {"cell": {"a": 7.138, "b": 8.364, "c": 10.164, "alpha": 95.32, "beta": 112.12, "gamma": 100.26}, "sites": [["Rb", "2i", 0.1746, 0.5549, 0.8113], ["Tl", "1a", 0, 0, 0], ["Pa", "1b", 0, 0, 0.5], ["I", "2i", 0.2199, 0.8466, 0.3483], ["I", "2i", 0.2837, 0.3855, 0.1271], ["I", "2i", 0.3216, 0.9972, 0.789], ["I", "2i", 0.2323, 0.3274, 0.5028]], "relaxed_in": "r²SCAN+rVV10", "starting_structure": "a calculated one from the Alexandria database"}, "values": {"filled_shells": {"Rb 4p": {"electrons_per_atom": 6.0, "centre_eV": -10.12, "lower_mark_eV": -10.3, "upper_mark_eV": -10.0}, "Tl 6s": {"electrons_per_atom": 2.0, "centre_eV": -4.33, "lower_mark_eV": -4.9, "upper_mark_eV": -0.8}, "Tl 6p": {"electrons_per_atom": 0.9, "centre_eV": null, "lower_mark_eV": null, "upper_mark_eV": -0.9}, "Pa 6d": {"electrons_per_atom": 2.8, "centre_eV": null, "lower_mark_eV": null, "upper_mark_eV": -2.0}, "Pa 5f": {"electrons_per_atom": 1.7, "centre_eV": -1.63, "lower_mark_eV": -2.2, "upper_mark_eV": -0.8}, "I 5p": {"electrons_per_atom": 5.3, "centre_eV": -1.73, "lower_mark_eV": -3.1, "upper_mark_eV": -0.4}}, "shares_within_0.3_eV_of_the_valence_band_top_percent": {"I 5p": 85, "Tl 6s": 10, "Pa 5f": 2, "Pa 6d": 1, "the rest": 2}, "shares_within_0.3_eV_of_the_conduction_band_bottom_percent": {"Pa 5f": 93, "I 5p": 6, "the rest": 1}, "shares_of_the_highest_filled_state_percent": {"I 5p": 85, "Tl 6s": 10, "Pa 5f": 3, "the rest": 2}, "shares_of_the_lowest_empty_state_percent": {"Pa 5f": 100}}, "ground_state": {"method": "r²SCAN+rVV10", "program": "our DFT code", "energy_above_hull_meV_per_atom": 27, "magnetic_order": "none"}, "notes_on_the_results": {"notes": ["Part of Tl 6p lies far down, among the s bands, which pull its lower mark down to −11.6 eV, and can pull its centre too, which comes out at −3.16 eV, so neither is given as a value.", "Part of Pa 6d lies far down, among the s bands, which pull its lower mark down to −12.3 eV, and can pull its centre too, which comes out at −3.97 eV, so neither is given as a value.", "The highest energy at which Rb 4p holds most of the states is −9.89 eV, and the next band begins 5.00 eV above that.", "The remaining notes are on the crystal's structure and ground state.", "The crystal's relaxation moved far from the starting structure."]}, "run_times": {"this_property": ["Our DFT code, r²SCAN+rVV10 single point with density of states (12 atoms, 80 k-points, 378-point k-mesh for the density of states): 2.3 min on 16 vCPUs (Intel Xeon)."]}}